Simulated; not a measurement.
{"formula": "Ba2IrO4", "space_group": "P4/mmm", "property": "band gap", "method": {"name": "HSE06, without phonons or spin–orbit coupling", "program": "dft", "known_error": "In our one test on a magnet of a 4d or 5d metal HSE06's gap was about 2 eV wider than the measured one, and in 44 magnetic insulators of 3d metals it missed by 0.7 eV on average."}, "notes": ["Whether the gap is direct is judged in the zone of the magnetic cell, which is twice as large as the crystal's primitive cell and folds its bands.", "Spin–orbit coupling, which is left out, may change this gap.", "The remaining notes are on the crystal's structure and ground state.", "The magnetic orders were compared without spin–orbit coupling, which is strong on Ir, and can change which is lowest.", "r²SCAN can choose the wrong magnetic order, or give one to a crystal that really has none."], "caution": "The crystal's structure or ground state is in some doubt; see the notes after the results.", "values": {"band_gap_eV": 2.36, "gap_type": "indirect", "least_direct_gap_eV": 2.4, "band_gap_with_spin_orbit_eV": null}, "measured": ["Measured on Ba2IrO4 (I4/mmm): band gap 0.11 eV (film, 295 K, optical absorption edge)."], "structure": {"cell": {"a": 6.075, "c": 3.635}, "sites": [["Ba", "2e", 0, 0.5, 0.5], ["Ir", "1a", 0, 0, 0], ["O", "4j", 0.2221, 0.2221, 0]], "relaxed_in": "r²SCAN", "starting_structure": "a calculated one from the Alexandria database"}, "ground_state": {"method": "r²SCAN", "program": "dft", "energy_above_hull_meV_per_atom": 20, "band_gap_eV": 1.04, "band_gap_with_spin_orbit_eV": 0.9, "magnetic_order": "antiferromagnetic"}, "notes_on_the_results": {"notes": ["HSE06 with spin–orbit coupling isn't set up here for magnets. The change that the coupling makes in r²SCAN would leave a gap of 2.22 eV, but what it does to this partly filled shell there needn't hold in HSE06.", "The remaining notes are on the crystal's structure and ground state.", "Another structure of this formula, one built by analogy with a form of Sr₂IrO₄, in space group I4_1/acd, lies 8 meV per atom below the crystal.", "Another structure of this formula, one from the Materials Project in space group I4/mmm, lies 6 meV per atom below the crystal."]}, "run_times": {"this_property": ["HSE06 single point with band energies (14 atoms, 32 k-points, bands at 1 k-point, spin-polarised): 28 s on 16 vCPUs (AMD EPYC)."]}}